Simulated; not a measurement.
{"formula": "CaBi2NpO8", "space_group": "Cmmm", "property": "magnetic ground state among collinear orders", "method": {"name": "r²SCAN", "program": "dft", "known_error": "On compounds of Ce, Yb and the actinides in our tests, it told rightly whether a magnet has a net moment or is an antiferromagnet in 29 of 41, and gave moments to 30 of 43 that have no magnetic order."}, "notes": ["The moments are spins alone, and a site's is that within a sphere whose radius is about 0.4 of its atom's shortest bond.", "A label such as O2 counts that element's sites, in the structure's order.", "The values with spin–orbit coupling rest on a further run, with no atom moved and the spins started along c. All the others leave it out. A small change in an actinide's spin doesn't show that the coupling matters little.", "The polarisation is averaged over about 0.1 eV.", "A partly filled 5f shell has several states in r²SCAN, and a calculation can end in one that is up to 0.1 eV per atom above the lowest, with another gap and another ranking of the magnetic orders.", "The moments on neptunium are the spins alone, without the orbital moment, which opposes the spin and is usually as large or larger. The real moments on neptunium, and their order, may be quite different, or they may vanish.", "r²SCAN can give a metal moments that are too large, or that the real one lacks, and can choose the wrong order."], "caution": "Some of these results are doubtful; see the notes after them.", "structure": {"cell": {"a": 7.169, "b": 7.251, "c": 6.952}, "sites": [["Ca", "2a", 0, 0, 0], ["Bi", "4l", 0, 0.5, 0.2472], ["Np", "2d", 0, 0, 0.5], ["O", "4i", 0, 0.317, 0], ["O", "4j", 0, 0.3013, 0.5], ["O", "8o", 0.1867, 0, 0.2818]], "relaxed_in": "r²SCAN", "starting_structure": "a calculated one from the Alexandria database"}, "values": {"magnetic_order": "ferromagnetic", "kind_of_order_is_decided_in_this_method": false, "net_moment_μB_per_formula_unit": 1.11, "magnetisation_T": 0.072, "site_moments_μB": {"Np": 1.04, "O2": -0.03, "O3": -0.04}, "spin_polarisation_at_fermi_level_percent": 27, "with_spin_orbit": {"sizes_of_spin_moments_μB": {"Np": 0.97}, "net_spin_moment_μB_per_formula_unit": 1.15}, "without_it_on_the_same_k_points": {"sizes_of_spin_moments_μB": {"Np": 1.05}, "net_spin_moment_μB_per_formula_unit": 1.22}, "list_of_orders": [{"order": "parallel spins", "energy_meV_per_magnetic_atom": 0}, {"order": "spins opposed in none of the Np–Np pairs at 5.10 Å and all at 6.95 Å", "energy_meV_per_magnetic_atom": 0.1}, {"order": "spins opposed in all of the Np–Np pairs at 5.10 Å and all at 6.95 Å", "energy_meV_per_magnetic_atom": 2.6}, {"order": "spins opposed in all of the Np–Np pairs at 5.10 Å and none at 6.95 Å", "energy_meV_per_magnetic_atom": 2.7}]}, "ground_state": {"method": "r²SCAN", "program": "dft", "energy_above_hull_meV_per_atom": 70}, "notes_on_the_results": {"notes": ["By their coarse meshes of k-points, the list's energies can be several meV off.", "The magnetic order is undecided, since the lowest states are too close to rank with confidence. One of them has opposed spins and no net moment, and the values are for another.", "No state is clearly lower than this one, of those found from 14 collinear starts. The list's distances and energies, per Np, are from rougher runs with fewer k-points, on one structure close to the final one. With the two compared states relaxed and with the full k-points, the best other state lies 2.0 meV per Np higher. The list leaves out further states, from +4.6 up.", "r²SCAN puts the filled 5f levels of neptunium too high and the empty ones too low, which can close a gap, and then makes its magnetic order and spin polarisation unreliable. Such salts are usually insulators, so the real crystal may well have a gap."]}}